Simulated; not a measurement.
{"formula": "MgVO3", "space_group": "Cmcm", "property": "quasiparticle band gap", "method": {"name": "G₀W₀ from r²SCAN, without phonons or spin–orbit coupling, but for the values that name the coupling", "program": "VASP 6.6.1", "known_error": "In our tests on 16 magnetic insulators of 3d metals, G₀W₀ from r²SCAN missed the measured gap, mostly an optical one, by 0.35 eV on average and by 1.1 at worst, and was usually too narrow."}, "notes": ["The d orbitals of V are filled as in the ground state, but neither r²SCAN nor G₀W₀ has a U.", "Whether the gap is direct is judged in the zone of the magnetic cell, which is twice as large as the crystal's primitive cell and folds its bands.", "Excitations within a partly filled d shell can absorb light far below this gap.", "VASP gives the quasiparticle levels, in the ground state's magnetic order, and our own scripts extrapolate them in k-points and basis and interpolate them between k-points.", "The remaining notes are on the crystal's structure and ground state.", "r²SCAN+U can choose the wrong magnetic order, or give one to a crystal that really has none.", "A U can give moments to a compound with one d electron that really has none, as it does the metal SrVO₃, and VO₂, whose ions really pair."], "caution": "Some of these results are doubtful; see the notes after them.", "values": {"band_gap_eV": 3.59, "gap_type": "direct, or nearly so", "least_direct_gap_eV": 3.59, "numerical_error_eV": 0.19, "band_gap_with_spin_orbit_eV": 3.59, "band_gap_in_r²SCAN_eV": 1.94, "quasiparticle_weight_at_valence_top": 0.7, "quasiparticle_weight_at_conduction_bottom": 0.72}, "structure": {"cell": {"a": 5.258, "b": 10.104, "c": 5.229}, "sites": [["Mg", "4c", 0, 0.0743, 0.25], ["V", "4c", 0, 0.4294, 0.25], ["O", "4c", 0, 0.2663, 0.25], ["O", "8e", 0.2623, 0, 0]], "relaxed_in": "r²SCAN+U (U = 1 eV on V)", "starting_structure": "a measured one from the Crystallography Open Database"}, "ground_state": {"method": "r²SCAN+U", "program": "our DFT code", "energy_above_hull_meV_per_atom": 0, "band_gap_eV": 2.53, "magnetic_order": "antiferromagnetic", "kind_of_order_is_decided_in_this_method": false}, "notes_on_the_results": {"notes": ["Other k-points, in another valley or along a flat band, lie so near an edge in energy that whether the gap is direct is too close to tell.", "By their charge within the atoms' spheres, the states at the top are 82% V d, and those at the bottom 68% V d and 13% O p. In these runs r²SCAN's own gap is 1.94 eV. The electrons' permittivity ε∞, in the RPA on r²SCAN's orbitals, is 3.0 on the finest mesh. The quasiparticles' weights Z are 0.70 at the top and 0.72 at the bottom.", "Convergence: meshes of 8 and 12 k-points, with the screening and the empty bands cut off at 100 eV, put the two edge states 3.93 eV apart. Extrapolating the mesh changes that by −0.03 eV, and extrapolating the basis by −0.31 eV. These steps are numerical, and only their sum is G₀W₀'s gap. The basis's effect was found on a coarse mesh, in the chemical cell with parallel spins, with cutoffs of up to 390 eV, and carried to these states by a fit on their orbitals. The gap's numerical error is about ±0.19 eV, mostly from the basis.", "With spin–orbit coupling and the spins along c, the gap is 3.59 eV. The shifts are those of like states in self-consistent r²SCAN+U, at the edges' k-points and others near them in energy. That run has a U of 4 eV, starts from the collinear filling of the d orbitals, and tries no other.", "The remaining notes are on the crystal's structure and ground state.", "The crystal's relaxation began in space group Cmc2_1 with 10 atoms in the primitive cell, and ended within 0.03 Å of the higher symmetry of space group Cmcm.", "The magnetic order is undecided, since the lowest states are too close to rank with confidence.", "The gap depends on the order: in r²SCAN+U and on the same k-points, another state, with a net moment of 1.0 μB per formula unit, has a gap that is 0.14 eV narrower."]}, "run_times": {"this_property": ["Our DFT code, r²SCAN+U single point with band energies (20 atoms, 144 k-points, bands at 4 k-points, spin-polarised): 16 s on 16 vCPUs (AMD EPYC)."]}}